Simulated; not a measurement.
{"formula": "K3La3HfTe8", "space_group": "R-3m", "property": "Bader charges", "method": {"name": "r²SCAN+rVV10, with Bader's analysis of the density", "program": "our DFT code", "known_error": "In our tests on over 100 crystals, our DFT code's and VASP's mean charges of an element differed by 0.01 e in the median, and by about 0.3 e at most, in perchlorates, where our DFT code's match a calculation with all the electrons."}, "notes": ["Sites are numbered by element in the order of the structure's list, and are given only where an element's atoms differ by 0.05 e or more.", "A Bader charge is not an oxidation state: in a salt it's usually smaller, and in an alloy it also counts how the atoms share the space.", "Our own script averages the atoms' charges, and gives any maximum of the density on a bond between two like atoms of a non-metal or metalloid to those atoms.", "The values leave out spin–orbit coupling.", "The remaining notes are on the crystal's structure and ground state.", "The gap in r²SCAN+rVV10 is typically 20 to 30% too narrow, by our tests.", "With spin–orbit coupling a gap in r²SCAN+rVV10 is usually too narrow, so it needn't be nearer the real one than the gap without."], "structure": {"cell": {"a": 9.109, "c": 24.67}, "sites": [["K", "9d", 0.5, 0, 0.5], ["La", "9e", 0.5, 0, 0], ["Hf", "3a", 0, 0, 0], ["Te", "6c", 0, 0, 0.259], ["Te", "18h", 0.1526, 0.8474, 0.0686]], "relaxed_in": "r²SCAN+rVV10", "starting_structure": "a calculated one from the Alexandria database"}, "values": {"mean_charges_e": {"K": 0.8, "La": 1.75, "Hf": 1.92, "Te": -1.2}, "charges_of_unlike_sites_e": {"Te1": -1.26, "Te2": -1.17}, "mean_basin_volumes_Å3": {"K": 22.8, "La": 23.8, "Hf": 15.6, "Te": 51.7}}, "ground_state": {"method": "r²SCAN+rVV10", "program": "our DFT code", "energy_above_hull_meV_per_atom": 45, "magnetic_order": "none"}, "notes_on_the_results": {"notes": ["The basins leave out 4% of the cell, where the density is under 0.001 electrons per bohr³."]}, "run_times": {"this_property": ["Our DFT code, r²SCAN+rVV10 single point with Bader charges (15 atoms, 4×4×4 k-mesh): 56 s on 4 vCPUs (Intel Xeon)."]}}